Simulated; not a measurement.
{"formula": "Cu2InIrO6", "space_group": "C2/c", "property": "altermagnetism and spin splitting", "method": {"name": "r²SCAN+U (U = 3 eV on Cu)", "program": "dft", "known_error": "Its classing of a given order agreed with a second analysis for all 137 antiferromagnets in our tests, so it is as sure as the calculated order and structure."}, "notes": ["These values belong to the calculated collinear order, which may well not be the real one, and another order would have others.", "The values leave out spin–orbit coupling.", "The remaining notes are on the crystal's structure and ground state.", "In our tests on ten oxides and oxychlorides of divalent Cu, the gap in r²SCAN with a U missed measured ones by 0.4 eV on average, and was from 1.0 too narrow to 0.4 too wide.", "r²SCAN+U can choose the wrong magnetic order, or give one to a crystal that really has none.", "Where Cu is beyond divalent, the gap and the moments can be false: r²SCAN with a U gave both to LaCuO₃, whose films are paramagnetic metals (Wang et al., arXiv:2504.07369, 2025)."], "values": {"is_altermagnet": false, "largest_spin_moment_within_a_sphere_μB": 0.44, "best_other_order_less_best_altermagnet_meV_per_magnetic_atom": -17}, "structure": {"cell": {"a": 9.633, "b": 9.053, "c": 5.474, "beta": 96.96}, "sites": [["Cu", "8f", 0.1783, 0.0936, 0.2982], ["In", "4e", 0, 0.4105, 0.25], ["Ir", "4e", 0, 0.7747, 0.25], ["O", "8f", 0.1083, 0.2415, 0.0685], ["O", "8f", 0.1098, 0.3967, 0.6198], ["O", "8f", 0.1232, 0.0864, 0.6385]], "relaxed_in": "r²SCAN+U (U = 3 eV on Cu)", "starting_structure": "a calculated one from the Alexandria database"}, "ground_state": {"method": "r²SCAN+U", "program": "dft", "energy_above_hull_meV_per_atom": 139, "magnetic_order": "antiferromagnetic"}, "notes_on_the_results": {"notes": ["In the calculated order, spins are parallel out to 3.22 Å, and opposed in all of the Cu–Cu pairs at 3.41 Å and in all at 3.75 Å. The real crystal's pattern can be another.", "It isn't an altermagnet, since an inversion takes one spin's atoms to the other's, which makes the two spins' bands the same at every k-point. Of the orders that were searched, the best altermagnet lies 17 meV per Cu higher. That compares the best order of each sort on the structure and k-points of the search's rougher runs, and so leaves out what each gains by relaxing."]}}